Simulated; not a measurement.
{"material": "amorphous Y₀.₈Zr₀.₂O₁.₆ on Si", "family": "amorphous insulators on silicon, germanium and other cubic channels", "design": {"channel": "Si", "host": "Y", "guest": "Zr", "share": 0.2, "nitrogen": 0}, "what": "one periodic stack of partly crystallised Y₀.₈Zr₀.₂O₁.₆ and Si(001), with two interfaces", "formula": "Y32Zr8O80Si88", "method": "A stack is periodic, with two abrupt interfaces on Si(001), and has no native oxide, interlayer, hydrogen or fixed charge. The insulator has just enough extra anions to take the electrons of the faces' cut bonds. The insulator was melted and quenched between the faces by the learned potential PET-MAD, with every mass set to 25 u, under restraints that keep the channel whole, its back bonds free of anions, the anions apart and the film unpolarised. Then r²SCAN relaxed it for up to about eight steps at one k-point, with the channel's inner planes held, and lined up the two sides by the potentials at their atoms. The insulator's edges are medians over 6 cells of the glass alone, which PET-MAD quenched and r²SCAN relaxed. They are from PBE0 with 1/ε∞ of exact exchange, in one snapshot of PET-MAD's zero-point and 300 K vibrations. The channel's edges are HSE06's at r²SCAN's lattice, with the valence edge raised as spin–orbit coupling raises r²SCAN's. The code is our DFT code, but for the channel's lattice and spin–orbit shift and the glass's ε∞, which are VASP's.", "check_against_measurements": {"summary": "This method failed its check, against internal photoemission from one group on 12 channels and photoemission from seven groups on silicon. Between channels, a change in the insulator's conduction edge over the channel's valence edge was 0.68 eV off (root mean square), where 0.5 was allowed and predicting no change gives 0.70. A change of insulator was 0.69 eV off for electrons, against 0.64, and 0.87 for holes, against 0.92. Without silica, both were about twice as far off as predicting no change. Against internal photoemission, the conduction edges of insulators other than silica lay 0.5 eV too low on silicon, on average, and 0.5 eV too high on germanium. Barriers for holes were 0.7 eV too high on average, and Al₂O₃'s and HfO₂'s on silicon 0.9 to 2.3 eV too high. Nine of the alloy channels weren't compared, SiGe among them. The channel's gap, which the barrier for electrons subtracts, is unchecked, as are the density, the permittivity and the bonds.", "properties": {}}, "caveats": ["The potential feels no long-range field, and it sets where the ions near the interface end up, and so the interface's dipole. Melting eight pairs again in r²SCAN moved their mean barriers by up to 0.7 eV, and the standard errors leave that out.", "A stack has a gap if r²SCAN gives it over 0.3 eV at its one k-point. The others are averaged in, and the mean is unsound if they are the majority.", "By our own rule, a cell is partly crystallised if its cations' strongest Bragg peak is over half a perfect crystal's. Glassy ones have 0.15 to 0.4 of it, and some lie between.", "The hybrid's gaps of these glasses can miss those of real films by about 2 eV either way. Silica's is 9.9 eV against a measured 8.9 (Afanas'ev and Stesmans, 2000)."], "against_photoemission": "This very pair wasn't compared. In the check's Y₂O₃ on Si, the insulator's conduction edge over the channel's valence edge is 0.13 eV below the median of 2 series of measurements (whose values span 0.4 eV), and the barrier for holes is 0.14 eV below the median of 2 series of measurements (whose values span 0.8 eV). This design may miss by another amount.", "this_stack": {"electron_barrier_ev": 1.42, "hole_barrier_ev": 3.069, "r2scan_gap_at_one_k_point_ev": 1.065}, "mean_of_all_stacks": {"electron_barrier_ev": 1.577, "hole_barrier_ev": 2.912, "percent_with_a_gap": 100.0}, "partly_crystallised": true, "strongest_bragg_peak_of_the_cations": 0.594, "mean_atom_of_the_channel_faces": {"bonds_to_insulator_anions": 2.125, "bonds_to_insulator_cations": 0.0, "bonds_along_the_face": 0.0, "share_with_under_four_bonds": 0.0}, "largest_force_left_ev_angstrom": 0.565, "quench_ps": 13.8, "structure_from_learned_potential": {"lattice_angstrom": [[10.88, 0.0, 0.0], [0.0, 10.88, 0.0], [0.0, 0.0, 30.152]], "sites_fractional": [["Si", 0.0282, 0.0216, 0.4552], ["Si", 0.2456, 0.2207, 0.4674], ["Si", 0.9801, 0.4826, 0.4545], ["Si", 0.2857, 0.7642, 0.4509], ["Si", 0.4915, 0.9753, 0.4447], ["Si", 0.7855, 0.2646, 0.4522], ["Si", 0.5311, 0.5032, 0.4512], ["Si", 0.7221, 0.7254, 0.4536], ["Si", 0.1293, 0.3661, 0.4117], ["Si", 0.3736, 0.1286, 0.4075], ["Si", 0.1333, 0.8748, 0.4097], ["Si", 0.385, 0.6161, 0.4072], ["Si", 0.6377, 0.3673, 0.4061], ["Si", 0.8894, 0.1242, 0.4065], ["Si", 0.6293, 0.8642, 0.4028], ["Si", 0.8752, 0.6257, 0.4093], ["Si", 0.0056, 0.2549, 0.3612], ["Si", 0.2516, 0.0017, 0.3616], ["Si", 0.0021, 0.7517, 0.3637], ["Si", 0.247, 0.4966, 0.3638], ["Si", 0.5017, 0.2494, 0.3619], ["Si", 0.754, 0.0016, 0.3618], ["Si", 0.4985, 0.7449, 0.3593], ["Si", 0.7538, 0.5016, 0.3612], ["Si", 0.125, 0.125, 0.3157], ["Si", 0.375, 0.375, 0.3157], ["Si", 0.125, 0.625, 0.3157], ["Si", 0.375, 0.875, 0.3157], ["Si", 0.625, 0.125, 0.3157], ["Si", 0.875, 0.375, 0.3157], ["Si", 0.625, 0.625, 0.3157], ["Si", 0.875, 0.875, 0.3157], ["Si", 0.0, 0.0, 0.2706], ["Si", 0.25, 0.25, 0.2706], ["Si", 0.0, 0.5, 0.2706], ["Si", 0.25, 0.75, 0.2706], ["Si", 0.5, 0.0, 0.2706], ["Si", 0.75, 0.25, 0.2706], ["Si", 0.5, 0.5, 0.2706], ["Si", 0.75, 0.75, 0.2706], ["Si", 0.125, 0.375, 0.2255], ["Si", 0.375, 0.125, 0.2255], ["Si", 0.125, 0.875, 0.2255], ["Si", 0.375, 0.625, 0.2255], ["Si", 0.625, 0.375, 0.2255], ["Si", 0.875, 0.125, 0.2255], ["Si", 0.625, 0.875, 0.2255], ["Si", 0.875, 0.625, 0.2255], ["Si", 0.0, 0.25, 0.1804], ["Si", 0.25, 0.0, 0.1804], ["Si", 0.0, 0.75, 0.1804], ["Si", 0.25, 0.5, 0.1804], ["Si", 0.5, 0.25, 0.1804], ["Si", 0.75, 0.0, 0.1804], ["Si", 0.5, 0.75, 0.1804], ["Si", 0.75, 0.5, 0.1804], ["Si", 0.125, 0.125, 0.1353], ["Si", 0.375, 0.375, 0.1353], ["Si", 0.125, 0.625, 0.1353], ["Si", 0.375, 0.875, 0.1353], ["Si", 0.625, 0.125, 0.1353], ["Si", 0.875, 0.375, 0.1353], ["Si", 0.625, 0.625, 0.1353], ["Si", 0.875, 0.875, 0.1353], ["Si", 0.9974, 0.0034, 0.0907], ["Si", 0.2539, 0.2466, 0.0919], ["Si", 0.0014, 0.5017, 0.0869], ["Si", 0.2494, 0.7509, 0.0886], ["Si", 0.5019, 0.9979, 0.089], ["Si", 0.752, 0.2504, 0.0893], ["Si", 0.5004, 0.4999, 0.0915], ["Si", 0.7532, 0.7494, 0.088], ["Si", 0.1382, 0.3722, 0.0461], ["Si", 0.3721, 0.1223, 0.0446], ["Si", 0.122, 0.881, 0.0449], ["Si", 0.3828, 0.626, 0.0449], ["Si", 0.6268, 0.381, 0.0457], ["Si", 0.874, 0.1242, 0.0436], ["Si", 0.6346, 0.8831, 0.043], ["Si", 0.8787, 0.6287, 0.0382], ["Si", 0.0285, 0.2316, 0.0022], ["Si", 0.2272, 0.0195, 0.9976], ["Si", 0.9843, 0.7855, 0.995], ["Si", 0.2865, 0.4742, 0.0014], ["Si", 0.4881, 0.2634, 0.0036], ["Si", 0.7669, 0.9947, 0.9854], ["Si", 0.5245, 0.7358, 0.0004], ["Si", 0.7255, 0.5213, 0.9964], ["O", 0.5862, 0.3359, 0.5759], ["Y", 0.7314, 0.0635, 0.7241], ["O", 0.6173, 0.4395, 0.7572], ["Y", 0.4742, 0.3359, 0.9029], ["O", 0.3431, 0.9723, 0.8007], ["O", 0.4344, 0.2063, 0.7652], ["O", 0.7577, 0.5474, 0.5906], ["O", 0.9618, 0.4085, 0.5883], ["O", 0.9406, 0.7462, 0.5932], ["O", 0.6551, 0.7131, 0.7739], ["O", 0.2419, 0.7013, 0.497], ["O", 0.1284, 0.545, 0.8747], ["O", 0.9795, 0.3362, 0.8682], ["O", 0.1699, 0.9094, 0.7379], ["Y", 0.1713, 0.8812, 0.8181], ["O", 0.124, 0.1237, 0.9828], ["O", 0.7951, 0.5382, 0.691], ["Y", 0.0541, 0.7412, 0.5334], ["O", 0.2817, 0.7628, 0.8645], ["Y", 0.9847, 0.2395, 0.6334], ["O", 0.6322, 0.6383, 0.9794], ["O", 0.482, 0.8698, 0.5846], ["O", 0.1231, 0.6845, 0.7903], ["O", 0.7542, 0.4462, 0.952], ["O", 0.3552, 0.4577, 0.581], ["Y", 0.4919, 0.8215, 0.8017], ["Y", 0.2457, 0.7205, 0.7306], ["O", 0.1288, 0.1222, 0.4749], ["O", 0.0295, 0.3945, 0.6801], ["Zr", 0.1323, 0.326, 0.7352], ["O", 0.8002, 0.2224, 0.6054], ["O", 0.3478, 0.6986, 0.6391], ["Y", 0.6336, 0.1291, 0.8284], ["O", 0.5369, 0.1988, 0.9577], ["O", 0.8055, 0.8187, 0.8676], ["O", 0.0216, 0.5498, 0.5009], ["Zr", 0.7554, 0.9987, 0.5095], ["O", 0.1804, 0.167, 0.6978], ["O", 0.7643, 0.202, 0.7785], ["Y", 0.5643, 0.5173, 0.6092], ["O", 0.8068, 0.1207, 0.8651], ["O", 0.653, 0.9655, 0.7841], ["O", 0.7276, 0.9706, 0.5688], ["O", 0.4627, 0.1587, 0.8706], ["O", 0.7527, 0.798, 0.5007], ["O", 0.384, 0.8781, 0.468], ["Zr", 0.0404, 0.0338, 0.7134], ["Y", 0.8028, 0.8212, 0.7956], ["Y", 0.6213, 0.6165, 0.7131], ["O", 0.3108, 0.9508, 0.6549], ["O", 0.3558, 0.161, 0.5009], ["Y", 0.7867, 0.3644, 0.5558], ["O", 0.5667, 0.0065, 0.4914], ["O", 0.665, 0.9437, 0.9474], ["O", 0.4341, 0.4117, 0.8373], ["O", 0.4309, 0.2018, 0.6709], ["O", 0.3943, 0.3749, 0.9819], ["O", 0.1219, 0.6559, 0.675], ["Y", 0.0073, 0.5157, 0.8167], ["O", 0.1563, 0.6142, 0.5824], ["Y", 0.6109, 0.1622, 0.6246], ["O", 0.1988, 0.406, 0.7957], ["Y", 0.2524, 0.7417, 0.9327], ["Y", 0.9489, 0.1862, 0.8151], ["O", 0.4601, 0.7771, 0.9529], ["Zr", 0.4815, 0.8547, 0.6532], ["O", 0.2889, 0.4037, 0.7098], ["O", 0.4913, 0.4211, 0.4936], ["O", 0.8733, 0.3791, 0.4739], ["O", 0.1695, 0.2789, 0.6008], ["O", 0.6606, 0.3463, 0.8666], ["O", 0.8258, 0.1067, 0.9532], ["Y", 0.9308, 0.5677, 0.6364], ["Y", 0.2608, 0.5128, 0.6489], ["O", 0.5537, 0.6324, 0.8572], ["Y", 0.3539, 0.692, 0.5626], ["Y", 0.7041, 0.7562, 0.5777], ["Y", 0.6396, 0.7597, 0.9041], ["O", 0.2416, 0.344, 0.5007], ["O", 0.996, 0.3151, 0.9578], ["Y", 0.1493, 0.8257, 0.6309], ["O", 0.6075, 0.9943, 0.6678], ["O", 0.1282, 0.1631, 0.7783], ["Y", 0.477, 0.0102, 0.9239], ["O", 0.8112, 0.5547, 0.8209], ["O", 0.7532, 0.1949, 0.4998], ["Zr", 0.6377, 0.4965, 0.8233], ["O", 0.9681, 0.3641, 0.7707], ["O", 0.948, 0.9614, 0.4962], ["O", 0.5439, 0.9037, 0.8689], ["O", 0.9106, 0.1714, 0.7019], ["Y", 0.2766, 0.1403, 0.6331], ["O", 0.5433, 0.6477, 0.5579], ["O", 0.6166, 0.7187, 0.6476], ["Y", 0.3084, 0.2393, 0.8215], ["Y", 0.3033, 0.5676, 0.8292], ["Zr", 0.4821, 0.329, 0.715], ["Y", 0.1344, 0.4323, 0.5523], ["Y", 0.8171, 0.2849, 0.9151], ["O", 0.4291, 0.1475, 0.5816], ["Y", 0.8991, 0.9657, 0.9002], ["O", 0.654, 0.2526, 0.6927], ["O", 0.6286, 0.6126, 0.4661], ["O", 0.4904, 0.4881, 0.6761], ["Zr", 0.12, 0.3969, 0.9111], ["O", 0.8944, 0.9462, 0.7454], ["O", 0.2282, 0.5283, 0.9551], ["Y", 0.3858, 0.9867, 0.5389], ["O", 0.2862, 0.9566, 0.953], ["O", 0.029, 0.995, 0.8474], ["O", 0.8773, 0.8855, 0.9773], ["O", 0.4348, 0.8458, 0.7218], ["Y", 0.3447, 0.0325, 0.7316], ["O", 0.2612, 0.3027, 0.8933], ["O", 0.3876, 0.6557, 0.7749], ["O", 0.2163, 0.867, 0.5632], ["Y", 0.8085, 0.3585, 0.7258], ["O", 0.0544, 0.0054, 0.6487], ["O", 0.0596, 0.763, 0.9494], ["Zr", 0.4191, 0.3133, 0.5415]]}, "structure_after_r2scan": {"lattice_angstrom": [[10.88, 0.0, 0.0], [0.0, 10.88, 0.0], [0.0, 0.0, 30.152]], "sites_fractional": [["Si", 0.0231, 0.0175, 0.4546], ["Si", 0.2385, 0.2176, 0.4654], ["Si", 0.9735, 0.4791, 0.4535], ["Si", 0.2772, 0.7632, 0.4496], ["Si", 0.4842, 0.9707, 0.4457], ["Si", 0.7808, 0.2597, 0.4495], ["Si", 0.5258, 0.5009, 0.4507], ["Si", 0.7168, 0.7221, 0.4537], ["Si", 0.1259, 0.3639, 0.4127], ["Si", 0.3714, 0.1261, 0.4083], ["Si", 0.1286, 0.8741, 0.4084], ["Si", 0.3808, 0.6157, 0.4072], ["Si", 0.6322, 0.3653, 0.4054], ["Si", 0.8883, 0.1215, 0.4051], ["Si", 0.6242, 0.8618, 0.4034], ["Si", 0.8714, 0.6251, 0.4094], ["Si", 0.0051, 0.2544, 0.3606], ["Si", 0.2508, 0.0008, 0.3613], ["Si", 0.9993, 0.7497, 0.363], ["Si", 0.2445, 0.4942, 0.3637], ["Si", 0.4983, 0.2462, 0.3615], ["Si", 0.7509, 0.9988, 0.3619], ["Si", 0.4959, 0.7424, 0.3591], ["Si", 0.7508, 0.4994, 0.3611], ["Si", 0.125, 0.125, 0.3157], ["Si", 0.375, 0.375, 0.3157], ["Si", 0.125, 0.625, 0.3157], ["Si", 0.375, 0.875, 0.3157], ["Si", 0.625, 0.125, 0.3157], ["Si", 0.875, 0.375, 0.3157], ["Si", 0.625, 0.625, 0.3157], ["Si", 0.875, 0.875, 0.3157], ["Si", 0.0, 0.0, 0.2706], ["Si", 0.25, 0.25, 0.2706], ["Si", 0.0, 0.5, 0.2706], ["Si", 0.25, 0.75, 0.2706], ["Si", 0.5, 0.0, 0.2706], ["Si", 0.75, 0.25, 0.2706], ["Si", 0.5, 0.5, 0.2706], ["Si", 0.75, 0.75, 0.2706], ["Si", 0.125, 0.375, 0.2255], ["Si", 0.375, 0.125, 0.2255], ["Si", 0.125, 0.875, 0.2255], ["Si", 0.375, 0.625, 0.2255], ["Si", 0.625, 0.375, 0.2255], ["Si", 0.875, 0.125, 0.2255], ["Si", 0.625, 0.875, 0.2255], ["Si", 0.875, 0.625, 0.2255], ["Si", 0.0, 0.25, 0.1804], ["Si", 0.25, 0.0, 0.1804], ["Si", 0.0, 0.75, 0.1804], ["Si", 0.25, 0.5, 0.1804], ["Si", 0.5, 0.25, 0.1804], ["Si", 0.75, 0.0, 0.1804], ["Si", 0.5, 0.75, 0.1804], ["Si", 0.75, 0.5, 0.1804], ["Si", 0.125, 0.125, 0.1353], ["Si", 0.375, 0.375, 0.1353], ["Si", 0.125, 0.625, 0.1353], ["Si", 0.375, 0.875, 0.1353], ["Si", 0.625, 0.125, 0.1353], ["Si", 0.875, 0.375, 0.1353], ["Si", 0.625, 0.625, 0.1353], ["Si", 0.875, 0.875, 0.1353], ["Si", 0.9944, 0.0065, 0.0908], ["Si", 0.2509, 0.25, 0.091], ["Si", 0.9988, 0.5044, 0.0871], ["Si", 0.2463, 0.7528, 0.0887], ["Si", 0.4998, 0.9999, 0.0888], ["Si", 0.7506, 0.2519, 0.0892], ["Si", 0.4984, 0.5011, 0.0913], ["Si", 0.7489, 0.7531, 0.0884], ["Si", 0.1309, 0.374, 0.0449], ["Si", 0.3721, 0.1261, 0.0439], ["Si", 0.1182, 0.8836, 0.0451], ["Si", 0.3754, 0.6248, 0.045], ["Si", 0.626, 0.3835, 0.0454], ["Si", 0.868, 0.1236, 0.0429], ["Si", 0.6287, 0.884, 0.042], ["Si", 0.8738, 0.6332, 0.0392], ["Si", 0.02, 0.2316, 0.0022], ["Si", 0.2226, 0.0244, 0.9985], ["Si", 0.9758, 0.7899, 0.996], ["Si", 0.2787, 0.4761, 0.0001], ["Si", 0.4867, 0.2704, 0.0026], ["Si", 0.7586, 0.9951, 0.9862], ["Si", 0.5171, 0.7353, 0.0016], ["Si", 0.7221, 0.5273, 0.9966], ["O", 0.5797, 0.3267, 0.5721], ["Y", 0.6954, 0.0364, 0.7211], ["O", 0.5936, 0.4309, 0.7555], ["Y", 0.4593, 0.3457, 0.9016], ["O", 0.3118, 0.9801, 0.8032], ["O", 0.4399, 0.2046, 0.7716], ["O", 0.743, 0.5465, 0.5882], ["O", 0.9485, 0.4057, 0.588], ["O", 0.9448, 0.737, 0.5926], ["O", 0.6136, 0.694, 0.773], ["O", 0.2267, 0.6976, 0.4942], ["O", 0.1027, 0.5413, 0.8733], ["O", 0.957, 0.3353, 0.8685], ["O", 0.1292, 0.9026, 0.7396], ["Y", 0.1412, 0.8835, 0.8211], ["O", 0.1197, 0.1275, 0.9833], ["O", 0.7694, 0.5242, 0.6874], ["Y", 0.0371, 0.7392, 0.5296], ["O", 0.2457, 0.7638, 0.8674], ["Y", 0.9676, 0.2285, 0.6314], ["O", 0.6247, 0.6404, 0.9797], ["O", 0.4677, 0.863, 0.5818], ["O", 0.0343, 0.7042, 0.7939], ["O", 0.7555, 0.4572, 0.9516], ["O", 0.3447, 0.4428, 0.5823], ["Y", 0.4638, 0.8275, 0.8003], ["Y", 0.1582, 0.701, 0.7383], ["O", 0.1245, 0.1151, 0.475], ["O", 0.9834, 0.3727, 0.6829], ["Zr", 0.1061, 0.3237, 0.735], ["O", 0.7937, 0.2146, 0.5971], ["O", 0.3312, 0.6987, 0.6365], ["Y", 0.6038, 0.1213, 0.8223], ["O", 0.5383, 0.2127, 0.9555], ["O", 0.7744, 0.8178, 0.8642], ["O", 0.0112, 0.5421, 0.5012], ["Zr", 0.7475, 0.9952, 0.5086], ["O", 0.1271, 0.1502, 0.6973], ["O", 0.744, 0.1835, 0.7735], ["Y", 0.554, 0.5041, 0.6075], ["O", 0.7735, 0.1311, 0.8638], ["O", 0.6319, 0.9501, 0.7847], ["O", 0.7109, 0.9734, 0.5683], ["O", 0.448, 0.1665, 0.8714], ["O", 0.7468, 0.7938, 0.5011], ["O", 0.374, 0.8761, 0.4685], ["Zr", 0.9933, 0.0026, 0.7038], ["Y", 0.7843, 0.7855, 0.7933], ["Y", 0.6015, 0.6036, 0.7095], ["O", 0.2828, 0.9438, 0.6522], ["O", 0.3508, 0.1562, 0.5], ["Y", 0.7782, 0.3658, 0.5516], ["O", 0.5591, 0.0009, 0.4923], ["O", 0.6596, 0.9432, 0.9449], ["O", 0.4096, 0.4187, 0.8349], ["O", 0.3951, 0.1626, 0.6856], ["O", 0.3892, 0.3788, 0.9811], ["O", 0.097, 0.6355, 0.6733], ["Y", 0.9752, 0.5095, 0.8178], ["O", 0.1539, 0.6066, 0.5809], ["Y", 0.6153, 0.1405, 0.6148], ["O", 0.1642, 0.4528, 0.7854], ["Y", 0.2426, 0.7499, 0.9363], ["Y", 0.9238, 0.1859, 0.8155], ["O", 0.4505, 0.7791, 0.9547], ["Zr", 0.4545, 0.8531, 0.6542], ["O", 0.2663, 0.3773, 0.7044], ["O", 0.4796, 0.4189, 0.4925], ["O", 0.866, 0.375, 0.472], ["O", 0.1485, 0.2653, 0.5999], ["O", 0.6404, 0.3727, 0.8672], ["O", 0.8114, 0.1086, 0.9524], ["Y", 0.9106, 0.5596, 0.6346], ["Y", 0.2606, 0.5134, 0.6485], ["O", 0.5172, 0.6406, 0.8549], ["Y", 0.3382, 0.6886, 0.5596], ["Y", 0.6662, 0.7599, 0.5775], ["Y", 0.613, 0.7623, 0.9024], ["O", 0.2327, 0.3359, 0.502], ["O", 0.9805, 0.3108, 0.9576], ["Y", 0.1314, 0.807, 0.6262], ["O", 0.5963, 0.9809, 0.6588], ["O", 0.1296, 0.1908, 0.7843], ["Y", 0.47, 0.0205, 0.9251], ["O", 0.7831, 0.5715, 0.8172], ["O", 0.7469, 0.1887, 0.4967], ["Zr", 0.6089, 0.5078, 0.8196], ["O", 0.937, 0.354, 0.771], ["O", 0.9416, 0.9554, 0.4951], ["O", 0.5165, 0.9106, 0.8692], ["O", 0.8664, 0.14, 0.6945], ["Y", 0.2601, 0.1384, 0.6365], ["O", 0.5248, 0.6351, 0.5565], ["O", 0.5904, 0.712, 0.6465], ["Y", 0.2989, 0.2386, 0.8226], ["Y", 0.2784, 0.5726, 0.8327], ["Zr", 0.4649, 0.3124, 0.7144], ["Y", 0.124, 0.4247, 0.5528], ["Y", 0.7938, 0.2878, 0.9158], ["O", 0.413, 0.1442, 0.5841], ["Y", 0.8582, 0.9711, 0.8972], ["O", 0.6237, 0.247, 0.685], ["O", 0.6261, 0.6069, 0.4668], ["O", 0.4669, 0.477, 0.674], ["Zr", 0.1006, 0.3991, 0.9121], ["O", 0.8518, 0.9048, 0.734], ["O", 0.222, 0.5292, 0.9531], ["Y", 0.3627, 0.9846, 0.5398], ["O", 0.2798, 0.9633, 0.953], ["O", 0.9949, 0.0017, 0.8448], ["O", 0.8715, 0.8883, 0.9761], ["O", 0.431, 0.871, 0.722], ["Y", 0.3025, 0.0272, 0.733], ["O", 0.243, 0.3111, 0.8915], ["O", 0.3185, 0.6898, 0.7783], ["O", 0.2007, 0.8603, 0.5597], ["Y", 0.7884, 0.3368, 0.7205], ["O", 0.0229, 0.9767, 0.642], ["O", 0.0517, 0.7544, 0.9519], ["Zr", 0.4087, 0.3055, 0.5398]]}, "definitions": "The barrier for holes is the channel's valence edge less the insulator's, and that for electrons is the insulator's conduction edge less the channel's. By our own rule, the glass's valence edge passes over one filled level for every 20 anions, which in oxides usually puts it 0.2 to 0.7 eV under the highest, and with nitrogen can put it further. Its conduction edge passes over up to as many empty levels that are spread over fewer than ten atoms.", "run_times": ["r²SCAN and HSE06 on the channel's crystal in our DFT code (8 atoms): 26 s on 16 vCPUs (Intel Xeon).", "melt, quench and vibrations of the glass with PET-MAD, 6 runs (104 atoms): 812 to 2,100 s each on 4 vCPUs (AMD EPYC, Intel Xeon).", "r²SCAN relaxation of the glass in our DFT code, 6 runs (104 atoms): 89 to 534 s each on 16 vCPUs (AMD EPYC).", "levels of the glass in our DFT code, once with HSE06 and twice with dielectric-dependent PBE0, 6 runs (104 atoms): 220 to 393 s each on 16 vCPUs (AMD EPYC).", "melt and quench of the insulator on the channel with PET-MAD, 10 runs (208 atoms): 430 to 1,037 s each on 16 vCPUs (AMD EPYC, Intel Xeon).", "r²SCAN relaxation of the stack in our DFT code, 10 runs (208 atoms): 125 to 345 s each on 16 vCPUs (Intel Xeon)."]}